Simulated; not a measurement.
{"formula": "K2ScNp3O12", "space_group": "R-3m", "property": "relaxed structure and formation energy", "method": {"name": "r²SCAN", "program": "dft", "known_error": "On compounds of Pa to Cm in our tests, with or without rVV10, it missed over 50 measured formation enthalpies by 0.07 to 0.08 eV per atom and 147 volumes by 2.2% on average."}, "notes": ["A learned potential took the relaxation's first steps, and DFT finished it. No distortion of lower symmetry was looked for, except any that an order of spins or orbitals brings, so the crystal may be unstable against one.", "The values with spin–orbit coupling rest on a further run, with no atom moved and the spins started along c. All the others leave it out. With Pa to Cm we haven't tested the coupling's effect on the formation energy against measurement, and it can differ much between functionals and between programs.", "The hull is built from a list of measured and predicted phases of these elements, in the same method. Most of those were relaxed by a learned potential and then loosely by DFT, which in a few left the potential's cell as it was.", "In our tests the cohesive energies of 22 transition metals missed by 0.4 eV per atom on average, and a compound carries its elements' errors in proportion.", "In our tests the cohesive energies of Th to Cm missed by up to 1 eV per atom.", "The states at the Fermi level are averaged over about 0.1 eV.", "A label such as O1 counts that element's sites, in the structure's order.", "The formation energy is relative to bcc K, hcp Sc (ferromagnetic in r²SCAN, unlike the real metal; the moments lower that metal by about 40 meV per Sc atom), α-Np and O₂ molecules.", "Our list of phases has no other structure of this formula, so none was compared.", "A partly filled 5f shell has several states in r²SCAN, and a calculation can end in one that is up to 0.1 eV per atom above the lowest, with another gap and another ranking of the magnetic orders.", "The moments on neptunium are the spins alone, without the orbital moment, which opposes the spin and is usually as large or larger. The real moments on neptunium, and their order, may be quite different, or they may vanish.", "Neptunium has no stable isotope, so this crystal is radioactive.", "r²SCAN can give a metal moments that are too large, or that the real one lacks, and can choose the wrong order."], "caution": "Some of these results are doubtful; see the notes after them.", "values": {"formation_energy_eV_per_atom": -2.885, "energy_above_hull_meV_per_atom": 90, "cohesive_energy_eV_per_atom": 5.82, "band_gap_eV": 0.0, "states_at_fermi_level_per_eV_per_atom": 0.58, "unenhanced_sommerfeld_coefficient_mJ_per_K2_per_mol_of_atoms": 1.36, "density_g_per_cm3": 5.31, "volume_Å3_per_atom": 17.83, "magnetic_order": "ferrimagnetic", "kind_of_order_is_decided_in_this_method": false, "net_moment_μB_per_formula_unit": 0.0, "formation_energy_with_spin_orbit_eV_per_atom": -2.941, "band_gap_with_spin_orbit_eV": 0.0, "states_at_fermi_level_with_spin_orbit_per_eV_per_atom": 0.53, "dimensions_of_bonding": 3, "is_polar": false, "nearest_neighbours_Å": {"Np–O": 1.92, "Sc–O": 2.09, "K–O": 3.09}, "neighbours": {"K": "9 O (3 at 3.09, 3 at 3.17 and 3 at 3.69 Å) [6 more O at 4.09 Å]", "Sc": "6 O at 2.09 Å [ScO₆ octahedron]", "Np": "6 O (2 at 1.92 and 4 at 2.10 Å) [NpO₆ octahedron]", "O1": "2 Np at 2.10 Å (139° apart) and 2 K at 3.17 and 3.69 Å", "O2": "1 Np at 1.92 Å, 1 Sc at 2.09 Å and 1 K at 3.09 Å"}, "shortest_distances_of_other_pairs_Å": {"Sc–Np": 3.76, "K–Np": 3.88, "Np–Np": 3.94}, "lowest_mixture_of_other_formulas": [{"formula": "K2Np2O7", "space_group": "Imma", "share_of_atoms": 0.611, "formation_energy_eV_per_atom": -2.895, "structure_is_from": "Alexandria"}, {"formula": "Sc2NpO6", "space_group": "P4_2/mnm", "share_of_atoms": 0.25, "formation_energy_eV_per_atom": -3.502, "structure_is_from": "Alexandria"}, {"formula": "NpO3", "space_group": "I4/mcm", "share_of_atoms": 0.111, "formation_energy_eV_per_atom": -2.971, "structure_is_by_analogy": true}, {"formula": "O2", "space_group": "C2/m", "share_of_atoms": 0.028, "formation_energy_eV_per_atom": -0.028, "structure_is_from": "the Materials Project"}], "energy_above_that_mixture_meV_per_atom": 90}, "structure": {"cell": {"a": 7.874, "c": 17.935}, "sites": [["K", "6c", 0, 0, 0.3423], ["Sc", "3a", 0, 0, 0], ["Np", "9d", 0.5, 0, 0.5], ["O", "18h", 0.1252, 0.8748, 0.1932], ["O", "18h", 0.1283, 0.8717, 0.9362]], "relaxed_in": "r²SCAN", "before_relaxation": {"source": "a calculated one from the Alexandria database", "space_group": "R-3m", "cell": {"a": 7.908, "c": 18.135}, "sites": [["K", "6c", 0, 0, 0.3522], ["Sc", "3a", 0, 0, 0], ["Np", "9d", 0.5, 0, 0.5], ["O", "18h", 0.1266, 0.8734, 0.1916], ["O", "18h", 0.1291, 0.8709, 0.9366]]}}, "notes_on_the_results": {"notes": ["Through its 6 O, Sc shares corners with 6 Np. Through its 6 O, Np shares corners with 2 Sc and 4 Np (Np–O–Np 139°). That count leaves out K.", "The magnetic order is undecided, since the lowest states are too close to rank with confidence.", "A distortion to a lower symmetry strains the crystal by up to 0.3% and shifts atoms by up to 0.04 Å, which is averaged out in the structure that is given. Before that averaging, 2/3 of Np has 6 O (2 at 1.92, 2 at 2.07 and 2 at 2.10 Å) and 1/3 has 6 O (2 at 1.92 and 4 at 2.13 Å).", "Any gap is under 0.05 eV. Its Fermi level lies about 0.2 eV above a gap of about 0.5 eV, with 2 electrons between them for every 18 atoms, and less than 0.1 eV below a gap of about 1.1 eV, with 1 hole between them for every 18 atoms. r²SCAN puts the filled 5f levels of neptunium too high and the empty ones too low, which can close a gap, and then makes its magnetic order unreliable. Such salts are usually insulators, so the real crystal may well have a gap."]}, "run_times": {"relaxation_and_ground_state": ["The learned potential PET-OMat, first guess at the structure, which DFT may not use (18 atoms): 12 s on 4 vCPUs (AMD EPYC).", "r²SCAN single point, 3 runs (18 atoms): from 32 s (108 k-points, light settings) to 68 s (98 k-points, spin-polarised, light settings) on 4 vCPUs (Intel Xeon), summing to 2.4 min.", "r²SCAN single point, 22 runs (spin-polarised): from 16 s (18 atoms, 108 k-points, light settings) to 10 min (36 atoms, 54 k-points, light settings) on 16 vCPUs, summing to 48 min.", "r²SCAN relaxation, 3 runs (spin-polarised): from 1.7 min (18 atoms, 5×5×5 k-mesh, 8 steps) to 14 min (36 atoms, 108 k-points, 9 steps) on 16 vCPUs (Intel Xeon), summing to 25 min.", "r²SCAN single point with band energies, 2 runs (18 atoms, 300 k-points, spin-polarised): 2.6 min (bands at 46 k-points) and 2.7 min (bands at 227 k-points) on 16 vCPUs (Intel Xeon).", "r²SCAN single point with density of states (18 atoms, 60 k-points, 480-point k-mesh for the density of states, spin-polarised): 59 s on 16 vCPUs (Intel Xeon).", "r²SCAN+SOC single point with density of states (18 atoms, 60 k-points, 480-point k-mesh for the density of states): 6.8 min on 16 vCPUs (Intel Xeon).", "Together these used 23 vCPU-hours."]}}